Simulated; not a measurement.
{"formula": "TlCl", "space_group": "Pm-3m", "property": "the elastic constants, and the bulk, shear and Young's moduli", "method": {"name": "small strains, starting from the crystal as relaxed in revPBE", "program": "our DFT code", "run_in": "revPBE", "as_run": ["Our DFT code strained the relaxed crystal, in revPBE."], "in_general": "The cell is strained slightly along each independent direction, its atoms are relaxed, and the elastic constants are read from the stresses, in the ground state's own method and magnetic order. The moduli are Hill's means for a dense polycrystal at 0 K. They say how a perfect crystal gives at first, and nothing of when it yields or breaks. Our DFT code, VASP or ABINIT gives the forces and stresses, and our own scripts fit the constants to them. Outside our DFT code they also relax the atoms, and they correct VASP's stress for its cutoff."}, "notes": ["Our DFT code strained the relaxed crystal, in revPBE."], "caution": "Some of these results are doubtful; see the notes after them.", "values": {"bulk_modulus_in_GPa": 16, "shear_modulus_in_GPa": 5, "Young's_modulus_in_GPa": 13}, "structure": {"cell": {"a": 4.003}, "sites": [["Tl", "1a", 0, 0, 0], ["Cl", "1b", 0.5, 0.5, 0.5]], "relaxed_in": "revPBE", "starting_structure": "a measured one from the Crystallography Open Database"}, "notes_on_the_results": {"notes": ["Elastic constants in GPa (atoms relaxed under strains of about 1%): C₁₁ = 33.9, C₁₂ = 7.3, C₄₄ = 2.0.", "A polycrystal, by Hill's mean: bulk modulus 16.2 GPa, shear modulus 4.7 GPa, Young's modulus 12.9 GPa, Poisson's ratio 0.37. The crystal is so anisotropic that the mean is only a rough guide, since Reuss's and Voigt's bounds put the shear modulus between 3.0 and 6.5 GPa."]}, "run_times": {"this_calculation": ["Our DFT code, revPBE relaxation in a fixed cell for the elastic constants, 2 runs (2 atoms, 7×7×7 k-mesh, 1 step): 1 to 2 s each on 4 vCPUs (Intel Xeon)."]}}